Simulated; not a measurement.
{"property": "binding energies and charge levels of a defect pair", "host": "4H-SiC", "formula": "SiC", "space_group": "P6_3mc", "defect": "Cl on a site of C next to Sc on a site of Si", "symbol": "Cl_C–Sc_Si", "method": "The defects' values and the gaps are calculated by DFT, and not measured. The main ones are the hybrid HSE06's, with r²SCAN's beside them where those were obtained. The program is the DFT code, a plane-wave PAW code, at 420 eV, with one mean-value k-point in each supercell. In every functional the cell is held at r²SCAN's lattice, and the host's sites and the distances between them are r²SCAN's. At each charge r²SCAN relaxed many starts in the small cell (sites, bonds made or broken, spins and random moves), and the best of those in the main cell. HSE06 then relaxed the best few at the charges that might be stable, with further starts where a carrier might settle on one atom. In the main cell the lowest states' energies add r²SCAN's change from that k-point to a 2×2×2 mesh. Charged cells have Kumagai and Oba's correction (Phys. Rev. B 89, 195205), by our own code, with the static permittivity. Band edges are the perfect crystal's in the same functional, a hybrid's from a coarse mesh plus r²SCAN's change to a fine one, and they aren't shifted to the measured gap. As a check of the size, r²SCAN's lowest structures were relaxed again in the large cell. There is no spin–orbit coupling, dispersion term or vibrational energy. Each run's spin is collinear and fixed. Open shells with no net spin were tried only on dangling bonds in a covalent crystal, or where some moments had turned over by themselves. Holes on separate anions were mostly tried only with parallel spins, so their net spin is undecided.", "known_error": "Against 60 measured levels of pairs, most of them in Si and none a deep one in an oxide, this method's HSE06 missed by 0.09 eV on average and by at most 0.42, so close levels or spins may be in the wrong order, and 14 of the 60 came out metastable or at or beyond a band's edge. Against 18 measured binding energies HSE06 missed by 0.21 eV on average and by at most 0.74, nearly always binding too strongly. Other functionals' values weren't checked against measurements. Levels in wide-gap oxides and nitrides are probably less sure, since they move with the share of exact exchange. The large cell moved about 95% of r²SCAN's levels and bindings by 0.09 eV or less, though it tends to move a layered host's further. Searching 61 defects again, with three times the random moves, found a lower state in HSE06 for 5 of them, by 0.2 to 0.5 eV, and at 7 of 183 stable charges.", "definitions": "The two parts are nearest neighbours of their kinds of site, and an interstitial lies beside its partner or on an atom beside it. A binding energy is the separate parts' energy less the pair's, so it's positive where they attract. At a fixed charge the parts share it in the cheapest way that their counted states allow, which may leave a hole (h⁺) or an electron (e⁻) to the crystal. At a given Fermi level each has its own stable charge, and electrons come and go at that level. A neutral defect is the lowest of its neutral state and its charged ones with their carriers given to the crystal, at the band's edge or self-trapped. Each charge has the lowest sites, shape and spin that were found for it, so a level may join states on unlike sites. Levels are thermodynamic. Stable charges, structures and unlabelled values are HSE06's. A level at or just beyond an edge is of a localised state, and may lie inside the real gap, above all where HSE06's is too narrow. Another functional's values are for the same charges, from its own valence band, and may lie outside its own gap. They're left out where no such state was obtained in it, or its lowest isn't counted. A state isn't counted if a carrier has over 30% of its weight spread on the far half of the atoms, so shallow, hydrogen-like levels are missing, and such a donor or acceptor shows as charged across the gap. Nor is one in which the host breaks down at an extreme charge, by joining its anions with more holes than the parts bring or by further atoms leaving their sites, though most that have a milder charge's shape do count, as do most pairs with v_O at +2. Such states weren't searched in full. A state's energy is its cell's less the perfect cell's, with its electrons exchanged at the valence band's top and no reservoir for its atoms. Its nearest atoms are in Å from its middle. An atom's moment is the spin in its share of the cell, which can be a neighbour's dangling bond's. A small v is a vacancy.", "notes_with_values_in_HSE06_unless_they_name_another_method": ["Some of these results are doubtful; see the notes after them."], "band_gap_eV": {"HSE06": 3.14, "r2SCAN": 2.6}, "binding_energies": {"at_fixed_charge": [{"reaction": "Cl_C(+3) + Sc_Si(-1) → Cl_C–Sc_Si(+2)", "binding_eV": {"HSE06": 2.25, "r2SCAN": 2.25, "r2SCAN_in_the_large_cell": 2.29}}, {"reaction": "Cl_C(+2) + Sc_Si(-1) → Cl_C–Sc_Si(+1)", "binding_eV": {"HSE06": 1.86, "r2SCAN": 1.83, "r2SCAN_in_the_large_cell": 1.86}}, {"reaction": "Cl_C(+1) + Sc_Si(-1) → Cl_C–Sc_Si(0)", "binding_eV": {"HSE06": 1.4, "r2SCAN": 1.36, "r2SCAN_in_the_large_cell": 1.39}}, {"reaction": "Cl_C(0) + Sc_Si(-1) → Cl_C–Sc_Si(-1)", "binding_eV": {"HSE06": 0.96, "r2SCAN": 0.93, "r2SCAN_in_the_large_cell": 0.97}}, {"reaction": "Cl_C(-1) + Sc_Si(-1) → Cl_C–Sc_Si(-2)", "binding_eV": {"HSE06": 0.74, "r2SCAN": 0.71, "r2SCAN_in_the_large_cell": 0.76}}], "by_fermi_level_in_HSE06": [{"fermi_level": "the valence band's top", "reaction": "Cl_C(+3) + Sc_Si(0) + e⁻ → Cl_C–Sc_Si(+2)", "binding_eV": {"HSE06": 1.78}}, {"fermi_level": "mid-gap", "reaction": "Cl_C(+3) + Sc_Si(-1) → Cl_C–Sc_Si(+2)", "binding_eV": {"HSE06": 2.25}}, {"fermi_level": "the conduction band's bottom", "reaction": "Cl_C(-1) + Sc_Si(-1) → Cl_C–Sc_Si(-2)", "binding_eV": {"HSE06": 0.74}}], "between_neutral_defects_in_HSE06": {"binding_eV": {"HSE06": 3.44}, "with_their_carriers_in_the_crystal": []}, "further_apart_in_r2SCAN": {"charge": 2, "about": "Some pairings beyond nearest neighbours, on the nearest pair's kinds of site, each relaxed once at its spin, with no search. A negative energy means that it's bound more strongly.", "pairings": [{"sites_apart_Å": 3.15, "energy_above_the_nearest_pair_eV": {"r2SCAN": 0.52}}, {"sites_apart_Å": 3.61, "energy_above_the_nearest_pair_eV": {"r2SCAN": 1.07}}, {"sites_apart_Å": 4.4, "energy_above_the_nearest_pair_eV": {"r2SCAN": 1.3}}]}}, "stable_charges_in_HSE06": [2, 1, 0, -1, -2], "charge_transition_levels": [{"transition": "(+2/+1)", "above_valence_band_eV": {"HSE06": 2.21, "r2SCAN": 1.75, "r2SCAN_in_the_large_cell": 1.75}, "below_conduction_band_in_HSE06_eV": 0.93}, {"transition": "(+1/0)", "above_valence_band_eV": {"HSE06": 2.65, "r2SCAN": 2.24, "r2SCAN_in_the_large_cell": 2.24}, "below_conduction_band_in_HSE06_eV": 0.49}, {"transition": "(0/-1)", "above_valence_band_eV": {"HSE06": 2.95, "r2SCAN": 2.46, "r2SCAN_in_the_large_cell": 2.44}, "below_conduction_band_in_HSE06_eV": 0.19}, {"transition": "(-1/-2)", "above_valence_band_eV": {"HSE06": 3.04, "r2SCAN": 2.62, "r2SCAN_in_the_large_cell": 2.61}, "below_conduction_band_in_HSE06_eV": 0.1}], "parts_alone": {"Cl_C": {"stable_charges_in_HSE06": [3, 2, 1, 0, -1], "charge_transition_levels": [{"transition": "(+3/+2)", "above_valence_band_eV": {"HSE06": 1.83, "r2SCAN": 1.32, "r2SCAN_in_the_large_cell": 1.33}, "below_conduction_band_in_HSE06_eV": 1.31}, {"transition": "(+2/+1)", "above_valence_band_eV": {"HSE06": 2.19, "r2SCAN": 1.77, "r2SCAN_in_the_large_cell": 1.77}, "below_conduction_band_in_HSE06_eV": 0.95}, {"transition": "(+1/0)", "above_valence_band_eV": {"HSE06": 2.52, "r2SCAN": 2.04, "r2SCAN_in_the_large_cell": 2.02}, "below_conduction_band_in_HSE06_eV": 0.62}, {"transition": "(0/-1)", "above_valence_band_eV": {"HSE06": 2.81, "r2SCAN": 2.4, "r2SCAN_in_the_large_cell": 2.4}, "below_conduction_band_in_HSE06_eV": 0.33}]}, "Sc_Si": {"stable_charges_in_HSE06": [0, -1], "charge_transition_levels": [{"transition": "(0/-1)", "above_valence_band_eV": {"HSE06": 0.47, "r2SCAN": 0.23, "r2SCAN_in_the_large_cell": 0.2}, "below_conduction_band_in_HSE06_eV": 2.67}], "levels_at_or_just_beyond_an_edge_in_HSE06": [{"transition": "(+1/0)", "above_valence_band_eV": {"HSE06": -0.04, "r2SCAN": -0.22}, "below_conduction_band_in_HSE06_eV": 3.18}]}}, "states": [{"method": "HSE06, with r²SCAN's change to the finer mesh in its energy", "charge": 4, "stable_for_fermi_levels_eV": null, "net_spin_μB": 2, "structure": "One Cl lies on a 4-fold site of C, with 3 Si at 2.29 to 2.31 Å and 1 Sc at 2.48 Å. One Sc lies 0.68 Å from a 4-fold site of Si, with 4 C at 2.06 to 2.33 Å and 1 Cl at 2.48 Å. Those two atoms are 2.48 Å apart. Its largest moments, in μB, are 0.47 on C, 0.43 on C, 0.22 on Sc and 0.14 on C.", "energy_eV": {"HSE06": -2325.789}, "of_which_Kumagai_Oba_correction_eV": 3.054}, {"method": "HSE06, with r²SCAN's change to the finer mesh in its energy", "charge": 3, "stable_for_fermi_levels_eV": null, "net_spin_μB": 1, "structure": "One Cl lies on a 4-fold site of C, with 3 Si at 2.28 to 2.30 Å and 1 Sc at 2.49 Å. One Sc lies 0.69 Å from a 4-fold site of Si, with 4 C at 2.06 to 2.33 Å, 1 Cl at 2.49 Å and 1 Si at 2.67 Å. Those two atoms are 2.49 Å apart. Its largest moments, in μB, are 0.51 on C and 0.10 on Sc.", "energy_eV": {"HSE06": -2326.804}, "of_which_Kumagai_Oba_correction_eV": 1.841}, {"method": "HSE06, with r²SCAN's change to the finer mesh in its energy", "charge": 2, "stable_for_fermi_levels_eV": [0.0, 2.21], "net_spin_μB": 0, "structure": "One Cl lies on a 4-fold site of C, with 3 Si at 2.28 to 2.29 Å and 1 Sc at 2.50 Å. One Sc lies 0.70 Å from a 4-fold site of Si, with 4 C at 2.06 to 2.33 Å, 1 Cl at 2.50 Å and 3 Si at 2.66 Å. Those two atoms are 2.50 Å apart.", "energy_eV": {"HSE06": -2327.258}, "of_which_Kumagai_Oba_correction_eV": 0.918, "nearest_atoms": ["Cl 0.00 0.00 1.25", "Sc 0.00 0.00 -1.25", "C -1.78 1.02 -1.24", "C -0.01 -2.06 -1.24", "C 1.79 1.03 -1.24", "Si 0.00 2.13 2.07", "Si 1.84 -1.06 2.07", "Si -1.85 -1.07 2.07", "C 0.00 0.00 -3.57"], "next_state_found": {"method": "HSE06", "higher_by_eV": {"HSE06": 0.48}, "net_spin_μB": 0, "structure": "One Sc lies 0.82 Å from a 4-fold site of Si, with 6 C at 2.05 to 2.89 Å, 1 Cl at 2.56 Å and 2 Si at 2.60 Å. One Cl lies on a 4-fold site of C, with 3 Si at 2.27 to 2.34 Å and 1 Sc at 2.56 Å. Those two atoms are 2.56 Å apart."}}, {"method": "HSE06, with r²SCAN's change to the finer mesh in its energy", "charge": 1, "stable_for_fermi_levels_eV": [2.21, 2.65], "net_spin_μB": 1, "structure": "One Cl lies on a 4-fold site of C, with 3 Si at 2.23 to 2.54 Å and 1 Sc at 2.48 Å. One Sc lies 0.66 Å from a 4-fold site of Si, with 4 C at 2.06 to 2.37 Å and 1 Cl at 2.48 Å. Those two atoms are 2.48 Å apart. Its largest moments, in μB, are 0.36 on Si.", "energy_eV": {"HSE06": -2325.045}, "of_which_Kumagai_Oba_correction_eV": 0.309, "nearest_atoms": ["Cl 0.00 0.00 1.24", "Sc 0.00 0.00 -1.24", "C -0.01 -2.06 -1.28", "C -1.78 1.02 -1.28", "C 1.79 1.03 -1.28", "Si 0.00 2.09 2.02", "Si -1.82 -1.05 2.02", "C 0.00 0.00 -3.61", "Si 2.06 -1.19 2.12"], "next_state_found": {"method": "HSE06", "higher_by_eV": {"HSE06": 0.4}, "net_spin_μB": 1, "structure": "One Cl lies on a 4-fold site of C, with 3 Si at 2.22 to 2.46 Å and 1 Sc at 2.36 Å. One Sc lies on a 4-fold site of Si, with 3 C at 2.05 to 2.08 Å and 1 Cl at 2.36 Å. Those two atoms are 2.36 Å apart. Its largest moments, in μB, are 0.33 on Si."}}, {"method": "HSE06, with r²SCAN's change to the finer mesh in its energy", "charge": 0, "stable_for_fermi_levels_eV": [2.65, 2.95], "net_spin_μB": 0, "structure": "One Cl lies on a 4-fold site of C, with 3 Si at 2.22 to 2.66 Å and 1 Sc at 2.48 Å. One Sc lies 0.64 Å from a 4-fold site of Si, with 4 C at 2.06 to 2.39 Å and 1 Cl at 2.48 Å. Those two atoms are 2.48 Å apart. Of the host's other atoms, these have drawn together: Si–Si from 3.08 to 2.44 Å and Si–Si from 3.08 to 2.42 Å.", "energy_eV": {"HSE06": -2322.394}, "of_which_Kumagai_Oba_correction_eV": 0, "nearest_atoms": ["Cl 0.00 0.00 1.24", "Sc 0.00 0.00 -1.24", "C -0.01 -2.05 -1.31", "C -1.79 1.02 -1.31", "C 1.79 1.03 -1.31", "Si -1.81 -1.04 2.00", "Si -0.01 2.10 2.00", "C 0.00 0.00 -3.63", "Si 2.17 -1.25 2.13"], "next_state_found": {"method": "HSE06, with r²SCAN's change to the finer mesh in its energy", "higher_by_eV": {"HSE06": 0.19}, "net_spin_μB": 0, "structure": "One Cl lies 0.31 Å from a 4-fold site of C, with 3 Si at 2.16 to 2.45 Å and 1 Sc at 2.33 Å. One Sc lies on a 4-fold site of Si, with 3 C at 2.06 to 2.11 Å and 1 Cl at 2.33 Å. Those two atoms are 2.33 Å apart. Its largest moments, in μB, are -0.33 on Si and 0.32 on Si. With opposed moments it may be a broken-symmetry stand-in, in which case the true spin state and the gaps to other spins may differ."}}, {"method": "HSE06, with r²SCAN's change to the finer mesh in its energy", "charge": -1, "stable_for_fermi_levels_eV": [2.95, 3.04], "net_spin_μB": 1, "structure": "One Cl lies 0.34 Å from a 4-fold site of C, with 3 Si at 2.14 to 2.58 Å and 1 Sc at 2.32 Å. One Sc lies on a 4-fold site of Si, with 3 C at 2.06 to 2.13 Å and 1 Cl at 2.32 Å. Those two atoms are 2.32 Å apart. Of the host's other atoms, these have drawn together: Si–Si from 3.08 to 2.42 Å, Si–Si from 3.08 to 2.50 Å and Si–Si from 3.08 to 2.50 Å. Its largest moments, in μB, are 0.32 on Si.", "energy_eV": {"HSE06": -2319.444}, "of_which_Kumagai_Oba_correction_eV": -0.035, "nearest_atoms": ["Cl 0.97 0.56 -0.30", "Sc -0.97 -0.56 0.30", "C -2.63 0.52 -0.30", "C -0.85 -2.53 -0.29", "C -0.85 -0.50 2.43", "Si 2.52 -0.66 0.53", "Si 0.69 2.74 0.63", "Si 0.67 0.38 -2.86"], "next_state_found": {"method": "HSE06, with r²SCAN's change to the finer mesh in its energy", "higher_by_eV": {"HSE06": 0.11}, "net_spin_μB": 1, "structure": "One Cl lies 0.36 Å from a 4-fold site of C, with 1 Sc at 2.31 Å, 3 Si at 2.37 to 2.40 Å and 4 C at 2.86 to 2.98 Å. One Sc lies on a 4-fold site of Si, with 3 C at 2.07 to 2.11 Å and 1 Cl at 2.31 Å. Those two atoms are 2.31 Å apart. Its largest moments, in μB, are 0.31 on Si, -0.28 on Si and 0.28 on Si."}}, {"method": "HSE06, with r²SCAN's change to the finer mesh in its energy", "charge": -2, "stable_for_fermi_levels_eV": [3.04, 3.14], "net_spin_μB": 0, "structure": "One Cl lies 0.37 Å from a 4-fold site of C, with 3 Si at 2.12 to 2.57 Å and 1 Sc at 2.31 Å. One Sc lies on a 4-fold site of Si, with 3 C at 2.06 to 2.13 Å and 1 Cl at 2.31 Å. Those two atoms are 2.31 Å apart. Of the host's other atoms, these have drawn together: Si–Si from 3.08 to 2.47 Å, Si–Si from 3.08 to 2.43 Å, Si–Si from 3.08 to 2.50 Å, Si–Si from 3.08 to 2.51 Å and Si–Si from 3.08 to 2.46 Å, and 1 more pairs.", "energy_eV": {"HSE06": -2316.409}, "of_which_Kumagai_Oba_correction_eV": 0.204, "nearest_atoms": ["Cl 0.97 0.55 -0.30", "Sc -0.97 -0.55 0.30", "C -2.65 0.50 -0.29", "C -0.88 -2.54 -0.28", "Si 2.49 -0.68 0.53", "C -0.87 -0.52 2.43", "Si 0.66 2.85 0.68", "Si 0.65 0.37 -2.85"], "next_state_found": {"method": "HSE06", "higher_by_eV": {"HSE06": 0.42}, "net_spin_μB": 0, "structure": "One Cl lies on a 4-fold site of C, with 3 Si at 2.13 to 2.58 Å and 1 Sc at 2.31 Å. One Sc lies on a 4-fold site of Si, with 3 C at 2.06 to 2.07 Å and 1 Cl at 2.31 Å. Those two atoms are 2.31 Å apart. Of the host's other atoms, these have drawn together: Si–Si from 3.08 to 2.48 Å, Si–Si from 3.08 to 2.47 Å, Si–Si from 3.08 to 2.46 Å, Si–Si from 3.08 to 2.46 Å and Si–Si from 3.08 to 2.46 Å, and 1 more pairs."}}, {"method": "HSE06, with r²SCAN's change to the finer mesh in its energy", "charge": -3, "stable_for_fermi_levels_eV": null, "net_spin_μB": 1, "structure": "One Sc lies on a 4-fold site of Si, with 3 C at 2.07 to 2.13 Å and 1 Cl at 2.28 Å. One Cl lies 0.35 Å from a 4-fold site of C, with 1 Sc at 2.28 Å, 3 Si at 2.30 to 2.54 Å and 3 C at 2.84 to 2.97 Å. Those two atoms are 2.28 Å apart. Of the host's other atoms, these have drawn together: Si–Si from 3.08 to 2.51 Å, Si–Si from 3.08 to 2.44 Å, Si–Si from 3.08 to 2.51 Å, Si–Si from 3.08 to 2.46 Å and Si–Si from 3.08 to 2.50 Å, and 1 more pairs. Its largest moments, in μB, are 0.28 on Si.", "energy_eV": {"HSE06": -2312.762}, "of_which_Kumagai_Oba_correction_eV": 0.706}], "search": {"charges_tried": [-4, -3, -2, -1, 0, 1, 2, 3, 4], "r2SCAN_relaxations_in_the_small_cell": 443, "r2SCAN_relaxations_in_the_main_cell": 61, "HSE06_relaxations": 27}, "host_crystal": {"lattice": "relaxed in r²SCAN", "primitive_cell_Å": ["3.0775 0.0000 0.0000", "-1.5388 2.6652 0.0000", "0.0000 0.0000 10.0765"], "atoms_Å": ["Si 0.0000 0.0000 10.0762", "Si 0.0000 0.0000 5.0380", "Si 0.0000 1.7768 2.5194", "Si 1.5388 0.8884 7.5577", "C 0.0000 0.0000 1.8885", "C 0.0000 0.0000 6.9268", "C 0.0000 1.7768 4.4143", "C 1.5388 0.8884 9.4526"], "static_permittivity_in_r2SCAN_xx_yy_zz": [9.7, 9.7, 10.4], "supercells": {"small": {"atoms": 96, "nearest_image_Å": 10.7}, "main": {"atoms": 160, "nearest_image_Å": 12.3, "matrix": [[0, 4, 0], [2, -1, -1], [-5, -2, 0]], "k_point": [0.188, 0.145, 0.25]}, "large": {"atoms": 320, "nearest_image_Å": 15.9}}}, "notes_on_the_results": {"notes_with_values_in_HSE06_unless_they_name_another_method": ["Cl_C(+1) has another spin within 0.1 eV, so its spin is undecided.", "Sc_Si(+1) has another spin within 0.1 eV, so its spin is undecided."]}, "run_times": ["search of many r²SCAN relaxations, four at a time, in the small cell, 14 runs (96 atoms): 622 to 1,241 s each on 16 vCPUs (AMD EPYC).", "r²SCAN relaxation, in the main cell, 65 runs: 27 to 137 s each on 8 vCPUs (AMD EPYC, Intel Xeon).", "HSE06 band edges, in the primitive cell (8 atoms): 8 s on 32 vCPUs (AMD EPYC).", "r²SCAN band edges, in the primitive cell, 2 runs (8 atoms): 6 to 10 s each on 32 vCPUs (AMD EPYC).", "HSE06 relaxation, in the main cell, 28 runs: 5 to 12 s each on one H100.", "r²SCAN single point, in the main cell on 2×2×2 k-points, 36 runs: 31 to 91 s each on 16 vCPUs (AMD EPYC, Intel Xeon).", "r²SCAN single point, in the main cell, 13 runs: 21 to 58 s each on 8 vCPUs (AMD EPYC).", "r²SCAN relaxation, in the large cell: 31 s on 32 vCPUs (AMD EPYC).", "r²SCAN relaxation, in the large cell, 5 runs: 5 to 8 s each on one H100."]}